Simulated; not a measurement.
{"formula": "CaMg2", "space_group": "P6_3/mmc", "property": "relaxed structure and ground state", "method": {"name": "PBEsol", "program": "VASP 6.6.1", "in_general": "The crystal is relaxed with density functional theory in VASP, a plane-wave PAW code, using PBEsol, a GGA functional, with spin. DFT starts from a learned potential's guess (PET-MAD or PET-OMat) where that lies near the starting structure, and from the starting structure too where the guess goes far. A few collinear magnetic orders are tried wherever a moment survives, and the relaxation keeps the starting symmetry unless such an order lowers it. All this is at 0 K, for perfectly ordered crystals, without zero-point energy, spin–orbit coupling, a Hubbard U or long-range dispersion forces. VASP gives the energies, forces and stresses, and our own optimiser moves the atoms and the cell, with the stress corrected for the finite cutoff."}, "values": {"volume_Å3_per_atom": 27.56, "density_g_per_cm3": 1.78, "formation_energy_eV_per_atom": -0.127, "band_gap_eV": 0.0, "magnetic_order": "none"}, "structure": {"cell": {"a": 6.196, "c": 9.95}, "sites": [["Ca", "4f", "1/3", "2/3", 0.0619], ["Mg", "2a", 0, 0, 0], ["Mg", "6h", 0.8312, 0.6624, 0.25]], "relaxed_in": "PBEsol", "starting_structure": "a measured one from the Crystallography Open Database", "before_relaxation": {"space_group": "P6_3/mmc", "cell": {"a": 6.261, "c": 10.157}, "sites": [["Ca", "4f", "1/3", "2/3", 0.0619], ["Mg", "2a", 0, 0, 0], ["Mg", "6h", 0.8313, 0.6626, 0.25]]}}, "measured": ["Measured at an unlisted temperature: a = 6.261 Å and c = 10.157 Å (Amerioun et al., Inorganic Chemistry, 2003; COD 4313238). The relaxed volume is 4.1% smaller. In the measured cell, the relaxed fractional coordinates put every atom within 0.01 Å of its measured place."], "notes_on_the_results": {"notes": ["Relaxed CaMg₂: space group P6_3/mmc, 12 atoms in the primitive cell, 27.56 Å³ per atom, 1.78 g/cm³", "Neighbours: Ca has 12 Mg (3 at 3.57, 6 at 3.62 and 3 at 3.63 Å) and 4 Ca (1 at 3.74 and 3 at 3.78 Å). Mg1 has 6 Mg at 3.08 Å and 6 Ca at 3.63 Å [icosahedron]. Mg2 has 6 Mg (2 at 3.06, 2 at 3.08 and 2 at 3.14 Å) and 6 Ca (2 at 3.57 and 4 at 3.62 Å) [icosahedron].", "Formation energy: −0.127 eV per atom, from fcc Ca (space group Fm-3m) and hcp Mg (space group P6_3/mmc).", "Magnetism: no moments survive from a start with parallel spins.", "Band gap (PBEsol): none, so it is a metal. The density of states at the Fermi level, averaged over about 0.1 eV, is 0.59 per eV per atom."]}, "run_times": {"this_calculation": ["VASP, PBEsol single point, 2 runs (12 atoms): 32 s (18 k-points, spin-polarised, light settings) and 2.2 min (196 k-points) on 16 vCPUs.", "The learned potential PET-OMat, finite-difference Hessian to precondition DFT's relaxation, 2 runs (12 atoms): 7 to 10 s each on 4 vCPUs.", "VASP, PBEsol relaxation, 2 runs (12 atoms, 4 steps): 2.5 min (75 k-points) and 4.2 min (196 k-points) on 16 vCPUs.", "VASP, PBEsol single point with band energies (12 atoms, 196 k-points, bands at 60 k-points): 4.5 min on 16 vCPUs (Intel Xeon).", "Together these used 3.7 vCPU-hours."]}}